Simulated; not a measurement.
{"formula": "ScMnFe2C", "space_group": "P4/mmm", "property": "magnetocrystalline anisotropy and orbital moments", "method": {"name": "r²SCAN with spin–orbit coupling, in the projected form, by second variation, summed by tetrahedra, without the spins' canting", "program": "dft", "known_error": "On 20 ferromagnetic metals in our tests, given their measured structures and orders, it had the measured easy direction for 16 and the anisotropy constant within a factor of two for 10, but another order can reverse its sign. r²SCAN has no unique form for spins that can tilt. On 60 random magnets with small cells, in the DFT code but with smearing, older PAW data and coarser k-meshes, the spin–orbit part in its multicollinear form, which we trust less, differed from the projected form's by a median of 21%, and had the other sign for 6."}, "notes": ["The anisotropy is for 0 K, and includes the dipolar energy. We haven't tested the orbital moments against measurements.", "The remaining notes are on the crystal's structure and ground state.", "r²SCAN puts the magnetic metals Cr, Fe and Co too low in energy beside many of their compounds, so one that has been made can seem unstable, most of all where that element is among its competing phases.", "r²SCAN can give a metal moments that are too large, or that the real one lacks, and can choose the wrong order."], "caution": "Some of these results are doubtful; see the notes after them.", "values": {"anisotropy_constant_MJ_per_m3": -0.084, "anisotropy_energy_meV_per_magnetic_atom": -0.011, "easy_plane_at_right_angles_to": "c", "direction_is_clear_of_the_k_point_error": false, "spin_magnetisation_T": 1.34, "orbital_moments_μB": {"spins along c": {"Sc": -0.007, "Mn": 0.004, "Fe": 0.048}, "spins along a": {"Sc": -0.008, "Mn": 0.01, "Fe": 0.05}}}, "structure": {"cell": {"a": 3.985, "c": 4.011}, "sites": [["Sc", "1a", 0, 0, 0], ["Mn", "1c", 0.5, 0.5, 0], ["Fe", "2e", 0, 0.5, 0.5], ["C", "1d", 0.5, 0.5, 0.5]], "relaxed_in": "r²SCAN", "starting_structure": "a calculated one from the Alexandria database"}, "ground_state": {"method": "r²SCAN", "program": "dft", "energy_above_hull_meV_per_atom": 219, "magnetic_order": "ferrimagnetic"}, "notes_on_the_results": {"notes": ["Spin–orbit coupling is added to the collinear state by second variation. In r²SCAN the spin moments within atomic spheres are Sc −0.56, Mn 2.90, Fe 2.50, C −0.11 μB. The magnetic atoms are taken to be those of Mn and Fe.", "The spins come out lying in the plane at right angles to c. Along c they cost 0.0111 meV per magnetic atom more, so K = −0.084 MJ/m³, to within about 0.052 from the k-points and how they are summed. K is too near its error, so which direction is easier isn't settled.", "In meV per magnetic atom, the energy along a less that along c is made of −0.0083 from spin–orbit coupling in second variation with smearing, −0.0138 from removing the smearing and +0.0110 from the dipolar fields between the atoms (without a sample's shape). Half the change in each element's spin–orbit energy is Sc −0.0056, Mn −0.0911, Fe +0.0867, C +0.0009. That splits what two elements cause together equally between them, and would add up to the first part if second order were exact. The shares leave out what removing the smearing adds, so they are at best a rough guide to which element causes the anisotropy.", "Orbital moments are means over a site's atoms, projected on orthogonalised (Löwdin) atomic orbitals, in second variation, and positive where parallel to the atom's spin.", "The anisotropy field 2|K|/M would be 0.157 T, but no field, magnetic hardness or energy product is given as a value, since K's sign isn't settled.", "The elements' parts nearly cancel, so second variation may be far off a self-consistent result.", "The dipolar part is summed over the spin density of the run without spin–orbit coupling. It leaves out each atom's field on itself, taking an atom to be all the points that lie nearest to it. With touching spheres as the atoms, it would be +0.0082 meV per magnetic atom, in place of +0.0110.", "In its projected form, r²SCAN sees the spin density only along the direction that is being tested, so a tilt of the spins away from that direction has no exchange field. Symmetry lets the spins cant when they lie along some of these directions. The projected form leaves out the energy of that canting, which can exceed the whole anisotropy, and reverse its sign.", "The finest k-mesh has 5,488 points. The directions' energies are summed on it by tetrahedra, which have no smearing but converge more slowly with the k-mesh. The density, the spin and orbital moments and the elements' shares have a Gaussian smearing of 0.1 eV. The PAW data and the cutoff, of 561 eV, are the defaults of the DFT code."]}, "run_times": {"this_property": ["r²SCAN single point (5 atoms, 686 k-points, spin-polarised): 30 s on 4 vCPUs (Intel Xeon).", "NumPy and SciPy, dipolar sum over the spin density: 5 s on 4 vCPUs (Intel Xeon).", "r²SCAN single point with force-theorem magnetic anisotropy, continued from the converged state (5 atoms, 686 k-points, 5,488-point k-mesh for the non-self-consistent bands, spin-polarised): 3.6 min on 4 vCPUs (Intel Xeon).", "Together these used 17 vCPU-minutes."]}}